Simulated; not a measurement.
{"what": "The least recoil energy that knocks HfCl off a surface, as in sputtering and in the ion step of plasma atomic layer etching", "surface": "aminated monoclinic HfO₂(001), with 3.8 bridging NH₂ and 3.8 bridging OH per nm², then modified (NH₂ replaced by Cl: 1 in the cell, or 0.9 per nm²)", "kick": "It's given to the group HfCl, led by its Hf, along the outward normal. All its atoms get the same velocity, whereas a real collision usually hits one. Of a recoil of the Hf alone, only 83% would be the motion of the group as a whole, so its threshold could be quite different.", "series": "Other records change the material, its ending, the modifier, its coverage, the kicked atoms or the angle.", "method": "Born–Oppenheimer molecular dynamics in plane-wave PAW DFT, with r²SCAN in VASP, a cutoff of 400 eV and no dipole correction. It has Γ alone, Gaussian smearing of 0.08 eV, whose free energy it follows, and the PAW files Cl, H, Hf_pv, N and O.", "search": "The kicked atoms are given one common velocity, and the rest start still, at 0 K. Velocity Verlet moves them on VASP's forces, with no thermostat and a time step that keeps each move under about 0.1 Å. As bonds stretch, the electrons are solved again from spin-polarised starts, and a lower state is taken. A trial near the threshold then goes back to about where that state became the lower. The energy that it still gains is added to the outward motion of the kicked atoms and their ligands. A trial ends once the leading atom has turned back, or has come clear, with whatever it carries, by 2.5 Å more than the covalent radii's sum and at least 4 Å, or by 0.8 Å less once it's over the whole slab and pulled by under 0.2 eV/Å. One that does neither in 1.6 ps or 700 steps, or that nears the slab's next image, counts as not leaving. One that is clear counts as leaving if it has energy to spare. That is its kinetic energy along the normal, less the binding that remains and the numerical drift of the total energy, of which a hot molecule, or one with atoms that weren't kicked, is charged only its rise's share. The binding comes from the slab and the fragment calculated apart, each neutral and as it stands. Kicks are tried until one that takes it off and one that doesn't lie within 6%. That assumes that a stronger kick never does less, which can fail where the atom runs into others or can take them with it. Where that seemed likely, a weaker kick was tried too.", "limits": "This is one site and one direction, and counts only the first flight. What leaves is taken to be neutral, and the electrons stay in their lowest state that was found. Their total spin is free to change, which a real flight may be too quick for, and would then cost more. There are no vibrations, which would spread the threshold, and no spin–orbit coupling, which would lower it for a heavy open-shell atom. It isn't the ion energy at which sputtering begins, since an ion passes on only part of its energy, and that has to be turned outwards.", "check_against_measurements": "Three thresholds in r²SCAN were checked against electron-beam damage. A threshold's largest part is the energy to free an atom, which was checked by 24 elements' cohesive energies, without zero-point or spin–orbit terms. In r²SCAN those are a mean of 0.36 eV (6%) off, and the differences between elements 0.51 eV (25%), of which 94% have the right sign. The three thresholds meet the marks that were set beforehand, and those differences miss theirs, of 20%. Neither check has a surface of this sort, so it's unchecked.", "slab": "Hf₃₂ClH₂₂N₇O₆₄, over 106 Å². The slab was cut from the bulk crystal, with 4 trilayers, of which the lowest is held. NH₃ was split on it, at places that were sought with the learned potential PET-MAD and ranked in r²SCAN+rVV10. Its back has the same ending, which is held too. The modified layer is the lowest, in r²SCAN+rVV10 in our DFT code, of those that learned potentials proposed after 5,303 trial structures. A plasma leaves a layer that is less ordered, and often thicker. A search found a rearranged form of the unmodified surface that r²SCAN+rVV10 puts 0.52 eV a cell lower, which wasn't used. Its lattice is r²SCAN+rVV10's, from our DFT code. Its free atoms were relaxed in r²SCAN in VASP, to a largest force of 0.04 eV/Å.", "threshold_in_r²SCAN": {"eV": 16.9, "between_eV": [16.25, 17.14], "found": "where the spare energy vanishes, by interpolation", "the_Hf_leaves_just_above_it_as": "HfClO₂"}, "doubts": ["Some of these results are doubtful; see the notes after them."], "the_kicked_atoms": {"about": "In r²SCAN, before the kick. Bonds are judged by distance, up to 1.25 times the covalent radii's sum, but none is counted between a compound's cations, and only one for an H on a non-metal. Bader's charges scatter by about 0.1 e between like atoms.", "kicked_mass_Da": 213.9, "depth_of_the_Hf_under_the_highest_atom_Å": 2.54, "bonds_to_the_rest_Å": {"Hf–O": [1.95, 2.01, 2.16, 2.17, 2.22]}, "bonds_within_the_group_Å": {"Hf–Cl": [2.47]}, "Bader_charges_e": {"the_kicked_Hf": 2.56, "the_whole_group": 1.86, "mean_of_the_atoms_that_hold_it": {"O": -1.3}}, "the_slab's_gap_on_these_k_points_eV": 4.35}, "frozen_removal_energy": {"about": "The energy to take the kicked atoms far away with every atom frozen, theirs and the slab's, as single points on the r²SCAN structure. The slab and the free atoms are each neutral, and each the lowest that a few starting spins led to. The other methods start from r²SCAN's electronic states, and only rVV10 has long-range dispersion. Nothing relaxes, so it's more than a desorption energy.", "eV": {"r²SCAN": 20.19, "r²SCAN+rVV10": 20.63, "PBEsol": 20.25, "RPBE": 17.97, "HSE06": 20.08}, "the_methods": "agree that it costs energy", "spread_eV": 2.65, "spread_%_of_r²SCAN's": 13.1, "moments_in_r²SCAN_μB": {"free HfCl": 1, "the slab that is left": 3.0}}, "trials_in_r²SCAN": [{"kick_eV": 13.6, "outcome": "HfClO(OH) comes clear, but would fall back", "after_fs": 583, "steps_calculated": 464, "highest_rise_of_the_group's_centre_Å": 5.62, "binding_that_remains_eV": 0.04, "spare_eV": -0.15, "drift_of_the_total_energy_%_of_the_kick": 10.6}, {"kick_eV": 14.35, "outcome": "the Hf turned back, while still moving fast sideways", "after_fs": 615, "steps_calculated": 410, "highest_rise_of_the_group's_centre_Å": 6.24, "drift_of_the_total_energy_%_of_the_kick": 6.9}, {"kick_eV": 16.25, "outcome": "HfClO₂ comes clear, but would fall back", "after_fs": 369, "steps_calculated": 246, "highest_rise_of_the_group's_centre_Å": 7.26, "binding_that_remains_eV": 2.38, "spare_eV": -0.69, "drift_of_the_total_energy_%_of_the_kick": 3.2}, {"kick_eV": 17.14, "outcome": "HfClO₂ leaves", "after_fs": 354, "steps_calculated": 236, "highest_rise_of_the_group's_centre_Å": 7.6, "kinetic_energy_along_the_normal_eV": 2.71, "binding_that_remains_eV": 2.23, "spare_eV": 0.29, "drift_of_the_total_energy_%_of_the_kick": 3.0}, {"kick_eV": 28.57, "outcome": "HfClO₂ leaves", "after_fs": 180, "steps_calculated": 120, "highest_rise_of_the_group's_centre_Å": 6.95, "kinetic_energy_along_the_normal_eV": 14.76, "binding_that_remains_eV": 2.15, "spare_eV": 12.31, "drift_of_the_total_energy_%_of_the_kick": 1.6}], "the_slowest_flight_that_left": {"about": "In r²SCAN, after the kick of 17.14 eV. The rise, the kinetic energy and the pull are along the normal, for the centre of mass of the kicked atoms with any ligands that hung on them, less any that have broken away. Their moment is that within the PAW spheres, which hold only part of it.", "columns": ["fs", "rise_Å", "kinetic_energy_eV", "the_cell's_potential_energy_eV", "pull_back_eV_per_Å", "moment_μB"], "rows": [[13.3, 0.51, 15.66, 1.32, 4.54, 0.0], [26.8, 1.0, 13.33, 3.02, 4.75, 0.0], [43.3, 1.55, 11.0, 4.83, 3.68, 0.0], [58.3, 2.0, 9.39, 6.42, 3.84, 0.0], [77.8, 2.53, 7.08, 8.0, 4.02, 0.0], [97.3, 3.0, 6.31, 9.44, 0.06, 0.0], [119.8, 3.52, 5.22, 9.92, 2.52, 0.0], [142.3, 4.0, 4.99, 10.5, 1.39, 0.0], [167.8, 4.51, 3.86, 10.9, -0.41, 0.0], [194.8, 5.01, 3.69, 11.11, 1.87, 0.0], [221.8, 5.5, 3.71, 11.62, 0.62, 0.0], [251.8, 6.02, 3.16, 11.92, -0.24, 0.0], [281.8, 6.51, 2.65, 12.08, 0.24, 0.0], [314.8, 7.02, 2.43, 12.45, 0.09, 0.0], [347.8, 7.51, 2.33, 12.75, 1.7, 0.0]], "hardest_pull_eV_per_Å": 4.84, "at_a_rise_of_Å": 0.79, "as_HfClO₂_comes_clear": {"angle_from_the_normal_deg": 21, "kinetic_energy_of_its_sideways_motion_eV": 0.41, "kinetic_energy_of_its_rotation_and_vibration_eV": 0.37, "kinetic_energy_of_the_slab_eV": 1.45, "largest_move_of_an_atom_of_the_slab_Å": 1.11}}, "tests_of_the_method": {"The frozen removal energy in r²SCAN on a shifted 2×2 mesh": {"eV": 20.23, "difference_eV": 0.03, "difference_%": 0.2}}, "structure": {"about": "In Å, with atoms counted from 0.", "cell": [[10.179, 0.0, 0.0], [0.0, 10.368, 0.0], [0.0, 0.0, 27.0]], "symbols": ["H", "H", "H", "H", "H", "H", "H", "H", "N", "N", "N", "N", "O", "O", "O", "O", "H", "H", "H", "H", "O", "O", "O", "O", "Hf", "Hf", "Hf", "Hf", "Hf", "Hf", "Hf", "Hf", "O", "O", "O", "O", "O", "O", "O", "O", "O", "O", "O", "O", "O", "O", "O", "O", "Hf", "Hf", "Hf", "Hf", "Hf", "Hf", "Hf", "Hf", "O", "O", "O", "O", "O", "O", "O", "O", "O", "O", "O", "O", "O", "O", "O", "O", "Hf", "Hf", "Hf", "Hf", "Hf", "Hf", "Hf", "Hf", "O", "O", "O", "O", "O", "O", "O", "O", "O", "O", "O", "O", "O", "O", "O", "O", "Hf", "Hf", "Hf", "Hf", "Hf", "Hf", "Hf", "Hf", "O", "O", "O", "O", "O", "O", "O", "O", "N", "H", "N", "N", "H", "H", "H", "H", "H", "H", "H", "H", "Cl", "H"], "positions": [[9.374, 1.047, 2.0], [4.287, 6.232, 2.0], [9.374, 6.232, 2.001], [4.284, 1.05, 2.001], [3.101, 7.232, 2.486], [8.188, 2.046, 2.488], [8.187, 7.23, 2.488], [3.098, 2.048, 2.49], [3.769, 6.544, 2.813], [8.857, 1.359, 2.814], [8.856, 6.543, 2.814], [3.767, 1.36, 2.815], [9.518, 9.146, 3.258], [4.428, 9.146, 3.258], [4.429, 3.962, 3.258], [9.518, 3.962, 3.258], [0.519, 5.203, 3.366], [5.608, 0.019, 3.366], [0.518, 0.019, 3.366], [5.607, 5.203, 3.37], [1.146, 5.924, 3.638], [1.145, 0.739, 3.639], [6.234, 0.739, 3.64], [6.234, 5.924, 3.642], [2.993, 4.974, 4.156], [8.082, 4.974, 4.157], [8.082, 10.158, 4.157], [2.992, 10.158, 4.157], [10.161, 2.412, 4.382], [5.071, 7.597, 4.382], [5.071, 2.412, 4.382], [10.16, 7.596, 4.382], [1.775, 3.385, 4.637], [1.775, 8.568, 4.637], [6.864, 8.569, 4.637], [6.864, 3.384, 4.637], [3.574, 6.424, 5.47], [8.664, 1.239, 5.47], [8.663, 6.423, 5.471], [3.574, 1.24, 5.471], [4.031, 9.078, 5.768], [4.027, 3.899, 5.79], [9.119, 9.077, 5.774], [9.115, 3.9, 5.787], [5.879, 1.679, 6.299], [0.79, 1.684, 6.303], [0.786, 6.865, 6.302], [5.879, 6.86, 6.305], [7.536, 2.783, 6.646], [2.462, 7.954, 6.647], [2.449, 2.786, 6.655], [7.553, 7.949, 6.65], [4.705, 5.417, 7.114], [9.799, 0.225, 7.096], [4.699, 0.226, 7.093], [9.796, 5.419, 7.11], [6.395, 4.283, 7.381], [1.313, 4.296, 7.367], [6.399, 9.468, 7.359], [1.314, 9.472, 7.36], [3.145, 6.518, 8.033], [8.21, 1.34, 8.038], [8.235, 6.518, 8.041], [3.116, 1.331, 8.05], [8.713, 9.038, 8.337], [3.583, 3.833, 8.385], [8.672, 3.844, 8.374], [3.628, 9.034, 8.318], [0.337, 0.894, 8.957], [5.425, 0.889, 8.953], [0.406, 6.113, 8.95], [5.494, 6.11, 8.959], [2.065, 4.959, 9.276], [2.061, 10.133, 9.262], [7.137, 10.133, 9.242], [7.134, 4.944, 9.283], [4.191, 2.309, 9.739], [9.442, 7.616, 9.709], [9.291, 2.341, 9.7], [4.339, 7.631, 9.708], [5.843, 3.512, 9.999], [0.759, 3.53, 9.975], [6.057, 8.675, 10.045], [0.954, 8.673, 10.024], [2.867, 6.413, 10.58], [2.552, 1.256, 10.631], [7.927, 6.421, 10.594], [7.661, 1.262, 10.598], [8.433, 9.104, 10.982], [3.088, 3.917, 11.052], [3.358, 9.1, 10.931], [8.177, 3.912, 11.045], [5.174, 6.897, 11.648], [4.892, 1.598, 11.628], [10.01, 1.617, 11.61], [10.251, 6.894, 11.625], [6.454, 2.841, 11.896], [6.935, 7.802, 11.864], [1.401, 2.879, 11.878], [1.845, 7.853, 11.875], [8.529, 0.415, 12.316], [3.31, 0.358, 12.444], [3.942, 5.401, 12.275], [9.037, 5.391, 12.267], [5.609, 4.347, 12.775], [6.95, 9.522, 12.994], [1.753, 9.531, 12.896], [0.503, 4.35, 12.776], [2.803, 6.731, 13.167], [7.554, 1.827, 13.221], [7.92, 6.754, 13.185], [2.398, 1.876, 13.248], [9.695, 10.143, 14.181], [9.292, 9.304, 14.601], [3.281, 4.341, 14.249], [8.325, 4.347, 14.234], [2.362, 4.705, 14.496], [7.391, 4.699, 14.44], [9.728, 10.857, 14.906], [8.95, 4.627, 14.986], [3.938, 4.611, 14.977], [6.26, 9.821, 13.631], [3.225, 3.316, 14.209], [8.279, 3.322, 14.189], [4.523, -0.229, 14.51], [0.5, 9.921, 13.874]], "held_atoms": [0, 1, 2, 3, 4, 5, 6, 7, 8, 9, 10, 11, 12, 13, 14, 15, 16, 17, 18, 19, 20, 21, 22, 23, 24, 25, 26, 27, 28, 29, 30, 31, 32, 33, 34, 35, 36, 37, 38, 39], "kicked_atoms": [101, 124], "direction_of_the_kick": [0, 0, 1], "moves_of_over_0.2_Å_by_the_end_of_the_trial_at_17.14_eV": {"Hf 72": [0.04, 0.04, -0.22], "Hf 76": [0.18, -0.01, 0.23], "O 80": [0.13, 0.08, 0.15], "O 89": [0.16, -0.09, 0.36], "O 90": [-0.21, -0.17, -0.12], "O 91": [0.21, -0.07, 0.08], "O 93": [0.2, 0.14, 0.04], "O 94": [0.16, -0.33, 0.09], "Hf 96": [0.18, -0.01, 0.16], "Hf 98": [0.03, -0.13, -0.27], "Hf 99": [0.08, -0.27, -0.2], "Hf 101": [-0.76, 0.45, 7.65], "Hf 102": [0.15, -0.08, 0.25], "Hf 103": [0.08, -0.1, 0.16], "O 104": [0.19, -0.02, 0.16], "O 106": [-0.41, 0.39, 6.58], "O 107": [0.09, -0.2, -0.02], "O 109": [0.26, -0.04, 0.14], "O 111": [0.68, -0.11, 5.41], "N 112": [-0.38, -0.15, 0.3], "H 113": [-0.44, -0.15, 0.25], "N 114": [0.1, 0.22, 0.52], "N 115": [0.19, -0.04, 0.23], "H 116": [0.0, -0.11, 0.26], "H 117": [0.2, -0.04, 0.29], "H 118": [-0.73, -0.07, 0.14], "H 119": [0.21, -0.08, 0.23], "H 120": [-0.29, 0.65, 0.48], "H 122": [0.43, 0.35, 0.96], "H 123": [0.18, -0.04, 0.21], "Cl 124": [-2.98, 2.28, 7.35], "H 125": [-0.38, -0.04, 0.83]}}, "notes_on_the_results": {"doubts": ["At 17.14 eV, HfClO₂ came clear with no moment, though it has an odd number of electrons when neutral. So it's probably an ion there, and the binding that remains, 2.23 eV (13% of the kick), includes the cost of making it neutral. As an ion, it may leave after a weaker kick."]}, "run_times": ["r²SCAN relaxation in VASP (126 atoms): 558 s on 32 vCPUs (Intel Xeon).", "single point in VASP (r²SCAN), 8 runs (121 to 126 atoms): 103 to 837 s each on 32 vCPUs (AMD EPYC).", "single points of a free atom or molecule in VASP, in several spin states (r²SCAN), 5 runs (2 to 5 atoms): 165 to 490 s each on 16 vCPUs (AMD EPYC, Intel Xeon).", "a leg of a r²SCAN trajectory in VASP, 16 runs (126 atoms): 2,776 to 5,046 s each on 32 vCPUs (AMD EPYC, Intel Xeon).", "single points in VASP (r²SCAN, r²SCAN+rVV10, PBEsol, RPBE), 2 runs (124 to 126 atoms): 196 to 432 s each on 32 vCPUs (AMD EPYC, Intel Xeon).", "single points of a free atom or molecule in VASP, in several spin states (r²SCAN, r²SCAN+rVV10, PBEsol, RPBE) (2 atoms): 190 s on 16 vCPUs (AMD EPYC).", "r²SCAN single point in VASP, with Bader's charges by critic2 (126 atoms): 118 s on 32 vCPUs (AMD EPYC).", "single points in VASP (r²SCAN, HSE06), 2 runs (124 to 126 atoms): 723 to 2,383 s each on 32 vCPUs (AMD EPYC).", "single points of a free atom or molecule in VASP, in several spin states (r²SCAN, HSE06) (2 atoms): 265 s on 16 vCPUs (Intel Xeon)."]}